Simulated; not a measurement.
{"formula": "ScZr6Co2", "space_group": "Immm", "property": "pair of antisites", "of": {"defect": "Sc and Zr on each other's sites", "charge": 0}, "method": {"name": "r²SCAN supercell, relaxed in a fixed cell", "program": "dft", "known_error": "It wasn't checked against measurement; in our tests larger cells changed it by up to 0.52 eV, and may change it by more where the two atoms aren't neighbours or leave their sites."}, "notes": ["Two nearby atoms of unlike elements, from among Co, Sc and Zr, were exchanged in a supercell of 54 atoms that repeats every 9.5 Å, and all atoms were relaxed in the fixed cell.", "An element's sites are numbered in the order in which the structure lists them.", "The remaining notes are on the crystal's structure and ground state.", "r²SCAN puts the magnetic metals Cr, Fe and Co too low in energy beside many of their compounds, so one that has been made can seem unstable, most of all where that element is among its competing phases."], "structure": {"cell": {"a": 8.048, "b": 9.477, "c": 9.601}, "sites": [["Sc", "2a", 0, 0, 0], ["Sc", "2c", 0.5, 0.5, 0], ["Zr", "8l", 0, 0.2196, 0.2209], ["Zr", "8m", 0.2979, 0, 0.3079], ["Zr", "8n", 0.3074, 0.1989, 0], ["Co", "4g", 0, 0.3594, 0], ["Co", "4j", 0.5, 0, 0.1232]], "relaxed_in": "r²SCAN", "starting_structure": "a calculated one from the Alexandria database"}, "values": {"energy_to_exchange_two_nearby_atoms_eV": -0.3}, "ground_state": {"method": "r²SCAN", "program": "dft", "energy_above_hull_meV_per_atom": 127, "magnetic_order": "none"}, "notes_on_the_results": {"notes": ["The cheapest pair that stays exchanged is Sc2–Zr1 (3.39 Å), whose exchange takes −0.30 eV. Since that is below zero, the crystal is lower with some atoms exchanged than in this order.", "The mean distance to the atoms that were nearest to each site goes from 3.14 to 3.11 Å with Zr on Sc2's site (8 Zr, which end at 2.96 to 3.30 Å) and from 2.50 to 2.60 Å with Sc on Zr1's site (1 Co).", "A learned potential (PET-OMat) gave DFT its first guesses, and found no other low minimum by pushing the atoms around this pair, leaving aside any in which it goes back. Also relaxed: Sc2–Zr3 (3.25 Å), 0.05 eV higher; Sc2–Zr2 (3.03 Å), 0.17 eV higher; Sc1–Zr3 (3.11 Å), 0.18 eV higher; Sc1–Zr1 (2.97 Å) from a pushed guess, 0.19 eV higher; Sc1–Zr2 (3.81 Å), 0.28 eV higher; Sc1–Zr1 (2.97 Å) from its first guess, 0.32 eV higher; Co1–Sc2 (4.24 Å), 0.66 eV higher; Co1–Zr2 (2.80 Å), 0.76 eV higher; Co1–Zr1 (2.50 Å), 1.02 eV higher; Co2–Zr2 (4.45 Å), 1.40 eV higher; Co2–Zr3 (5.23 Å), 1.67 eV higher. Part of that comparison is only on the relaxation's coarser k-points. Co2–Zr2 (2.41 Å) and Co2–Zr3 (2.71 Å) don't count, since on relaxing one of the two atoms goes back to its own site. Further pairs were relaxed only with that potential, which puts Co2–Sc2 (5.41 Å), Co1–Sc1 (3.41 Å), Co1–Zr3 (2.90 Å) and 3 more higher, though it can misrank them."]}, "run_times": {"this_property": ["The learned potential PET-OMat, relaxations of a supercell with an antisite pair, 2 runs (54 atoms): 45 s (2 defect positions) and 56 s (17 defect positions) on 16 vCPUs.", "r²SCAN relaxation in a fixed cell, 21 runs (54 atoms, 16 k-points): from 70 s (5 steps) to 17 min (spin-polarised, 14 steps) on 16 vCPUs, summing to 1.8 h.", "r²SCAN single point, 30 runs: from 48 s (18 atoms, 432 k-points) to 19 min (54 atoms, 144 k-points, spin-polarised) on 16 vCPUs (Intel Xeon), summing to 3.2 h.", "r²SCAN single point (18 atoms, 48 k-points): 37 s on 4 vCPUs (Intel Xeon).", "Together these used 82 vCPU-hours.", "Its runs, timed or not, include those on the perfect crystal."]}}